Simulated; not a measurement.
{"formula": "VO(PO4)", "space_group": "P4/n", "property": "refractive index and optical absorption", "method": {"name": "r²SCAN+rVV10 by independent particles, moved to HSE06's gap, without excitons, local fields, phonons or spin–orbit coupling", "program": "dft", "known_error": "In our tests on 54 crystals with direct gaps over 1.2 eV, it missed the refractive index measured below the gap by 3% on average, while Abbe numbers were about a quarter too high, and absorption near the edge was often only half the measured."}, "notes": ["Local fields would lower the index and the absorption most for light polarised perpendicular to its layers. In our tests on four layered semiconductors, that index less the one within the layers was 0.2 to 0.6 too high, so a large birefringence may be half the real one, and a small one many times too small or of the wrong sign.", "The onsets share the error of HSE06's gap. In our tests on 25 oxides of early transition metals to which it gave 2 to 4 eV, HSE06 missed the measured gap, mostly an edge of absorption, by 0.4 eV on average, and was usually too wide.", "Coordinates of k are in the reciprocal axes of the conventional cell.", "The remaining notes are on the crystal's structure and ground state.", "In our tests on thirteen oxides of pentavalent V, the gap in r²SCAN was from 13% narrower than the measured one to 30% wider, and more often wider."], "structure": {"origin_choice": 2, "cell": {"a": 6.006, "c": 4.243}, "sites": [["V", "2c", 0.25, 0.25, 0.2957], ["P", "2a", 0.25, 0.75, 0], ["O", "2c", 0.25, 0.25, 0.667], ["O", "8g", 0.05, 0.6961, 0.7903]], "relaxed_in": "r²SCAN+rVV10", "starting_structure": "a calculated one from the Materials Project"}, "values": {"refractive_index_at_long_wavelengths": 2.09, "electronic_permittivity": 4.35, "refractive_index_at_589_nm": 2.17, "refractive_index_at_589_nm_by_polarisation": {"across c": 2.17, "along c": 2.18}, "birefringence_at_long_wavelengths": 0.044, "birefringence_at_589_nm": 0.014, "abbe_number": 16, "onset_of_direct_absorption_at_1_per_μm_eV": 3.72, "onset_above_band_gap_eV": 0.07, "onset_of_direct_absorption_at_10_per_μm_eV": 3.94, "direct_absorption_at_589_nm_per_μm": 0, "efficiency_of_an_ideal_solar_cell_0.5_μm_thick_by_direct_absorption_percent": 0.5}, "ground_state": {"method": "r²SCAN+rVV10", "program": "dft", "energy_above_hull_meV_per_atom": 0, "magnetic_order": "none"}, "notes_on_the_results": {"notes": ["Every transition is moved up by 1.31 eV, which makes the least direct gap 3.72 eV, as in HSE06. The band gap in HSE06 is 3.65 eV, and without phonons nothing is absorbed between the two.", "The transition across r²SCAN+rVV10's least direct gap, at a point near k = (0.17, 0.08, 0.4), is weak: its Kane energy 2|p|²/m is 0.02 eV, as a mean over polarisations (0.01 across c and 0.02 along c). No transition at that point up to 3.0 eV higher has a mean Kane energy of 1 eV.", "The polarisations' onsets lie close together: their spread, from where one reaches 1 per μm to where all do, is 0.01 eV.", "Up to 11 eV, the mean ε₂, smoothed, has peaks of 6.8 at 4.3 eV, 6.3 at 5.5 eV, 4.3 at 6.3 eV and 4.0 at 7.8 eV."]}, "run_times": {"this_property": ["HSE06 single point with band energies (14 atoms, 54 k-points, bands at 4 k-points): 14 s on 16 vCPUs (AMD EPYC).", "r²SCAN+rVV10 single point with independent-particle optics, 2 runs (14 atoms, 128 k-points): 17 s (1 k-point for the optics, 30 empty bands) and 2.2 min (47 empty bands) on 4 vCPUs (Intel Xeon).", "Together these used 14 vCPU-minutes."]}}